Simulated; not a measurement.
{"formula": "LaY2Sb", "space_group": "Cmcm", "property": "Mössbauer parameters", "of": {"nucleus": "121Sb"}, "method": {"name": "r²SCAN+rVV10", "program": "dft", "known_error": "These runs use the DFT code's usual PAW data, as the ground state did."}, "notes": ["The parameters are for atoms at rest. Velocities are for the γ ray of 37.13 keV. The coupling is eQVzz, for the ground level's tabulated quadrupole moment Q of −543 mb (Stone, IAEA, INDC(NDS)-0833, 2021).", "The hyperfine field rests on the calculated magnetic order, leaves out its orbital and dipolar parts, and isn't given as a value. At Sb in Pd₂MnSb it was 15% too large (Phys. Rev. C 13, OSTI 7362589).", "Spin–orbit coupling is left out, which can move the gradients at and beside Sb. In our tests it moved some heavy elements' by next to nothing, and Bi's in Bi₂Se₃ by over half.", "The gradients are those of the magnetic state, whose order, uneven filling of the orbitals or slight distortion can give a site a gradient or an asymmetry that the structure's symmetry forbids.", "The remaining notes are on the crystal's structure and ground state.", "r²SCAN+rVV10 can give a metal moments that are too large, or that the real one lacks, and can choose the wrong order."], "caution": "The crystal's structure or ground state is in some doubt; see the notes after the results.", "values": {"sites": {"Sb": {"isomer_shift_mm_per_s": 1.76, "quadrupole_coupling_mm_per_s": 2.81, "Vzz_1e21_V_per_m2": -6.41, "asymmetry": 0.21, "Vzz_axis": "along a", "contact_hyperfine_field_T": null}}}, "structure": {"cell": {"a": 4.213, "b": 12.456, "c": 9.647}, "sites": [["La", "4c", 0, 0.0552, 0.25], ["Y", "8f", 0, 0.3611, 0.0438], ["Sb", "4c", 0, 0.7634, 0.25]], "relaxed_in": "r²SCAN+rVV10", "starting_structure": "a calculated one from the Alexandria database"}, "ground_state": {"method": "r²SCAN+rVV10", "program": "dft", "energy_above_hull_meV_per_atom": 42, "magnetic_order": "ferromagnetic", "kind_of_order_is_decided_in_this_method": false}, "notes_on_the_results": {"notes": ["At Sb the calculation gives a contact hyperfine field of +5.2 T, counted as positive along the crystal's net spin moment.", "The isomer shift is against InSb, from the density at the nucleus by a straight line that is fitted to the measured shifts of 16 sites. How well it ranks similar crystals hasn't been tested.", "The remaining notes are on the crystal's structure and ground state.", "The magnetic order is undecided, since the lowest states are too close to rank with confidence.", "In its magnetic order, a distortion shifts atoms by up to 0.01 Å, which is averaged out in the structure that is given."]}, "run_times": {"this_property": ["r²SCAN+rVV10 single point with electric field gradients (8 atoms, 1,600 k-points, spin-polarised): 4.2 min on 16 vCPUs (Intel Xeon).", "r²SCAN+rVV10 single point with electric field gradients on a coarser k-mesh as a check (8 atoms, 750 k-points, spin-polarised): 12 min on 4 vCPUs (Intel Xeon).", "Together these used 1.9 vCPU-hours."]}}